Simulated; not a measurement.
{"step": "SiCl2N(CH3)2* → N(CH3)2* + SiCl2*", "face": "HfSi(210)", "about": "Part of a network of reactions for the thermal atomic layer deposition of HfSi on itself. The slab was cut from the crystal at rev-vdW-DF2's lattice (a = 6.878, b = 3.778, c = 5.234 Å), and is 6.0 Å thick, with its lowest 42% of atoms held and Si outermost. In rev-vdW-DF2 it had the lowest surface energy of 39 endings of 9 low-index faces that aren't polar, each in its smallest cell, at chemical potentials midway between those of the film's equilibria with its two neighbouring solids. In rev-vdW-DF2's tests of this slab with Cl, CO and an adatom, a finer k-mesh than the energies' moved an energy of adsorption by up to 0.004 eV (0.2%), a wider cell (where the site was the same) by 0.009 eV (0.5%), and more held layers by 0.07 eV (4.1%), where the percentages are of those energies' mean size.", "method": "Plane-wave PAW DFT in our DFT code. rev-vdW-DF2 made the structures and vibrations, from starts that learned potentials proposed, and r²SCAN+rVV10, optB88-vdW and RPBE are single points on those structures. optB88-vdW is close kin to rev-vdW-DF2, so their agreement shows little, and RPBE has no dispersion, so it binds large fragments too weakly. A star marks what is adsorbed. Each fragment is alone in its cell on a clean face, where a film that grows is crowded and rough. Energies are electronic, with no zero-point energy unless they say so. The slab is Hf24Si24, with its lowest 20 atoms held, in a cell of 1.07 nm² by 22.5 Å, with a dipole correction. Its k-mesh is 2×2 shifted for structures and 3×3 for energies, which are extrapolated from a Gaussian smearing of 0.2 eV. Each energy had a search for lower electronic states. rev-vdW-DF2's also tested for a magnet, and the other methods have spin only where it found one. Wavenumbers are with the slab held still, so by the reduced mass the stretch of a bond to one of its atoms is too low, by up to about half where that atom is much the lighter. Reactants and products are each at their lowest found, and apart, from runs that aren't among those timed here. Atoms count as bonded within 1.22 times the sum of their covalent radii plus 0.1 Å, and hollows of different stacking aren't told apart.", "search": "The learned potential PET-MAD began 18 scans and 40 guesses with the bonds half made, and refined the lowest, which it also tried at 24 other places. Another learned potential climbed from 32 copies of the lowest tops. DFT tried 2 of the lowest paths, and a lower one may exist. Moves between sites and conformers are taken to be faster than the step. One calculator jumped between all these structures, which is the likely cause of any warning on its trajectory's energy.", "known_errors": ["Against 15 barriers of small molecules on Ru, Rh, Ir and NiAl, derived from measurements (three are those of functionals that match molecular beams, one of them RPBE), the mean absolute error was 0.41 eV (46% of the mean size) in rev-vdW-DF2, 0.50 (55%) in r²SCAN+rVV10, 0.35 (39%) in optB88-vdW and 0.16 (18%) in RPBE. On average rev-vdW-DF2 put the 7 from the gas 0.56 eV (77%) too low, the 5 splittings on the surface 0.29 eV (31%) too low and the 3 recombinations 0.28 eV (22%) too high. In rev-vdW-DF2, 29 differences between them of over 0.2 eV (0.87 on average) were 58% off, and 86% had the right sign. So rev-vdW-DF2 missed our pass mark (0.2 eV and 25%, with differences under 50% off and 85% right in sign). RPBE met it. Trends between faces are barely tested. No measured case had a halogen, a precursor or a large ligand, or was on Mo or a silicide.", "A random 162 steps were searched again on PET-MAD alone, about three times as hard and from another seed. In rev-vdW-DF2 its top was over 0.1 eV lower (about 14% of a typical barrier) in 24, and that much higher in 11. Only 10 of the lower ones were converged saddles that lead to the products, and those were at most 0.5 eV lower.", "As a test of the program alone, VASP made r²SCAN+rVV10 single points on the same structures for 1099 steps of smaller fragments without spin. Its barriers differed from our DFT code's by a mean 0.004 eV (0.6% of their mean size), and by at most 0.03."], "outcome": "The top is a saddle that was converged on DFT's forces, with a negative curvature along its mode. DFT relaxations from its two sides gave the structures before and after it. Those could stop at 0.05 eV/Å, so either may be a shelf and no true minimum.", "top_above_the_reactants_eV": {"rev-vdW-DF2": 0.72, "r²SCAN+rVV10": 0.86, "optB88-vdW": 0.7, "RPBE": 0.58, "range": "0.28 eV, 39% of their mean size (0.16 eV without RPBE)"}, "reaction_energy_eV": {"rev-vdW-DF2": 0.38, "r²SCAN+rVV10": 0.52, "optB88-vdW": 0.39, "RPBE": 0.26, "range": "0.26 eV, 67% of their mean size (0.14 eV without RPBE)", "signs": "agree"}, "rates": {"about": "By transition-state theory, at kT/h over the highest in free energy of the top and the two sides, with no tunnelling, diffusion or count of equivalent paths. Where two fragments meet, a constant is per site, and is to be multiplied by both coverages. The adsorbate's atoms vibrate harmonically on a rigid slab, with imaginary modes and those under 50 cm⁻¹ raised to that, which understates the entropy of what is loosely bound.", "°C": [200, 300, 400], "forward": {"rev-vdW-DF2_zero_point_change_to_the_top_eV": -0.06, "rev-vdW-DF2_prefactor_over_the_top_at_300_°C_per_s": "2.3e+13", "log10_rate_constant_per_s": {"rev-vdW-DF2": [6.3, 7.6, 8.5], "r²SCAN+rVV10": [4.8, 6.3, 7.4], "optB88-vdW": [6.4, 7.7, 8.6], "RPBE": [7.8, 8.8, 9.5], "range": [3.0, 2.5, 2.1], "range_without_RPBE": [1.6, 1.4, 1.2]}}, "backward": {"rev-vdW-DF2_zero_point_change_to_the_top_eV": 0.01, "rev-vdW-DF2_prefactor_over_the_top_at_300_°C_per_s": "9.7e+11", "log10_rate_constant_per_s": {"rev-vdW-DF2": [8.2, 8.9, 9.3], "r²SCAN+rVV10": [8.2, 8.9, 9.3], "optB88-vdW": [8.5, 9.1, 9.5], "RPBE": [8.5, 9.1, 9.5], "range": [0.3, 0.2, 0.2], "range_without_RPBE": [0.3, 0.2, 0.2]}}}, "in_rev-vdW-DF2": {"apart": {"SiCl2N(CH3)2*": "N to 1 Hf; Si to 2 Hf; Cl to 1 Hf", "N(CH3)2*": "N to 1 Hf", "SiCl2*": "Cl to 1 Hf (×2); Si to 3 Hf and 1 Si"}, "along_the_path": {"before": {"eV_against_the_top_on_the_structures_mesh": -0.73, "parting_N5–Si10_Å": 1.88, "bonded": "N to 1 Hf; Si to 2 Hf; Cl to 1 Hf"}, "top": {"eV_against_the_top_on_the_structures_mesh": 0.0, "parting_N5–Si10_Å": 3.24, "bonded": "N to 1 Hf; Si to 1 Hf; Cl to 1 Hf"}, "after": {"eV_against_the_top_on_the_structures_mesh": -0.18, "parting_N5–Si10_Å": 4.27, "bonded": "N to 1 Hf; Si to 2 Hf and 1 Si; Cl to 1 Hf"}}, "at_the_top": {"bonds_to_the_slab_Å": {"N5–Hf(s)": [2.07], "Si10–Hf(s)": [2.54], "Cl11–Hf(s)": [2.72]}, "own_bonds_Å": {"C1–N5": 1.46, "N5–C6": 1.46, "Si10–Cl11": 2.24, "Si10–Cl12": 2.09}, "bader_charge_e": -0.94, "bader_charges_e": {"C1": 0.32, "N5": -1.14, "C6": 0.33, "Si10": 1.0, "Cl11": -0.72, "Cl12": -0.73}, "work_function_eV": {"clean": 4.4, "with_it": 4.43}, "d_band_centre_of_the_bonded_atoms_when_clean_eV": 1.4, "largest_move_of_a_slab_atom_Å": 0.4, "wavenumbers_cm-1": "23i 53 60 71 92 103 121 142 164 175 202 212 228 266 331 338 496 509 924 1027 1052 1105 1112 1215 1379 1401 1413 1428 1428 1447 2861 2874 2907 2919 2980 2995", "structure_Å": "C1 0.00 0.00 2.90; H2 0.48 0.84 2.37; H3 0.64 -0.28 3.75; H4 -0.97 0.35 3.30; N5 -0.21 -1.14 2.01; C6 -0.84 -2.23 2.73; H7 -0.23 -2.53 3.61; H8 -1.84 -1.93 3.10; H9 -0.96 -3.12 2.09; Si10 2.63 -2.66 1.61; Cl11 2.05 -4.71 2.28; Cl12 3.04 -1.87 3.51; Hf(s) -0.05 -0.91 -0.04; Hf(s) 2.97 -2.23 -0.87; Hf(s) 2.33 -5.50 -0.32"}}, "run_times": ["a search for a fragment's poses with the learned potential PET-MAD (60 atoms): 553 s on 16 vCPUs (AMD EPYC).", "a search for a step's saddles with the learned potential PET-MAD (60 atoms): 1,065 s on 16 vCPUs (AMD EPYC).", "rev-vdW-DF2 search for a saddle and its ends in our DFT code, with the learned potential PET-MAD choosing the steps (60 atoms): 608 s on 16 vCPUs (AMD EPYC).", "rev-vdW-DF2 relaxation of a slab in our DFT code (48 atoms): 69 s on 16 vCPUs (Intel Xeon).", "rev-vdW-DF2 single point on a slab in our DFT code, with a search for lower electronic states, 3 runs (48 to 60 atoms): 25 to 248 s each on 16 vCPUs (AMD EPYC, Intel Xeon).", "r²SCAN+rVV10 single point on a slab in our DFT code, with a search for lower electronic states, 2 runs (48 to 60 atoms): 90 to 203 s each on 16 vCPUs (AMD EPYC, Intel Xeon).", "optB88-vdW single point on a slab in our DFT code, with a search for lower electronic states, 2 runs (48 to 60 atoms): 50 to 61 s each on 16 vCPUs (AMD EPYC, Intel Xeon).", "RPBE single point on a slab in our DFT code, with a search for lower electronic states, 2 runs (48 to 60 atoms): 24 to 65 s each on 16 vCPUs (AMD EPYC, Intel Xeon).", "searches for saddles and their ends with a learned potential, and not DFT (60 atoms): 31 s on one shared H100.", "rev-vdW-DF2 force constants of an adsorbate by finite differences in our DFT code, 2 runs (60 atoms): 549 to 771 s each on 16 vCPUs (AMD EPYC, Intel Xeon)."]}